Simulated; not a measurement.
{"formula": "MnTi2NbO8", "space_group": "Cmmm", "property": "Bader charges", "method": {"name": "r²SCAN+U (U = 1.7 eV on Mn and 1.4 eV on Ti), with Bader's analysis of the density", "program": "our DFT code", "known_error": "In our tests on over 100 crystals, our DFT code's and VASP's mean charges of an element differed by 0.01 e in the median, and by about 0.3 e at most, in perchlorates, where our DFT code's match a calculation with all the electrons."}, "notes": ["Sites are numbered by element in the order of the structure's list, and are given only where an element's atoms differ by 0.05 e or more.", "A Bader charge is not an oxidation state: in a salt it's usually smaller, and in an alloy it also counts how the atoms share the space.", "Our own script averages the atoms' charges, and gives any maximum of the density on a bond between two like atoms of a non-metal or metalloid to those atoms.", "The remaining notes are on the crystal's structure and ground state.", "In our tests on oxides, the gap in r²SCAN with a U missed measured ones by 0.5 eV on average, and was about as often too wide as too narrow.", "r²SCAN+U can choose the wrong magnetic order, or give one to a crystal that really has none."], "structure": {"cell": {"a": 6.571, "b": 6.671, "c": 5.94}, "sites": [["Mn", "2a", 0, 0, 0], ["Ti", "4l", 0, 0.5, 0.2397], ["Nb", "2d", 0, 0, 0.5], ["O", "4i", 0, 0.3151, 0], ["O", "4j", 0, 0.3041, 0.5], ["O", "8o", 0.1953, 0, 0.2485]], "relaxed_in": "r²SCAN+U (U = 1.7 eV on Mn and 1.4 eV on Ti)", "starting_structure": "a calculated one from the Alexandria database"}, "values": {"mean_charges_e": {"Mn": 1.9, "Ti": 2.4, "Nb": 2.91, "O": -1.2}, "charges_of_unlike_sites_e": {"O1": -1.16, "O2": -1.25, "O3": -1.2}, "mean_basin_volumes_Å3": {"Mn": 7.7, "Ti": 6.9, "Nb": 8.9, "O": 12.5}}, "ground_state": {"method": "r²SCAN+U", "program": "our DFT code", "energy_above_hull_meV_per_atom": 21, "magnetic_order": "antiferromagnetic"}, "run_times": {"this_property": ["Our DFT code, r²SCAN+U single point with Bader charges (24 atoms, 144 k-points, spin-polarised): 28 s on 16 vCPUs (AMD EPYC)."]}}